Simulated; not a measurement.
{"material": "amorphous Ge₆₁Si₃₉ oxide", "family": "optical oxide films and glasses", "design": {"base": "Ge", "second": "Si", "second_percent": 39, "third": null, "third_percent": 0, "fourth": null, "fourth_percent": 0}, "nominal_atomic_percent": {"Ge": 20.33, "O": 66.67, "Si": 13.0}, "method": "One cell of this glass, which learned potentials quenched from the melt and DFT then relaxed. One cell's values scatter about the glass's. Springs kept the hot anions from pairing. So fast a quench leaves more disorder than a real glass has, and the composition may really crystallise or unmix. VASP then calculated the cells in r²SCAN+rVV10 at one k-point, without spin. A cell counts as relaxed if no force is over 0.15 eV/Å. A learned potential proposes how the ions follow a strain or a field, and directions in which it slides are pinned. That can leave one cell's modulus a fifth too high. The moduli are Voigt's averages, an upper bound. Neighbours are counted within 1.32 times the cation's usual distance to its three nearest anions, and their means are over the cations. The mean bond length averages each kind of bond's median. The formation energy is from the elements' crystals and molecules, whose runs had their own cutoff and k-meshes, with no correction. The electrons' responses are plain r²SCAN's. The spectrum is of independent electrons on a finer mesh, with the empty bands raised by HSE06's shift. Tauc's line is fitted where α is 30,000 to 200,000 per cm, and no gap is given where it ends well below the cells' lowest transitions. The index is at 633 nm, from ε∞ in a finite field, with that spectrum's dispersion.", "check_against_measurements": {"summary": "Against measurements on dense films and bulk glasses of oxides and oxynitrides, this method's mean error, and its root-mean-square error in a change, were: density 1% low and 5% (45 cases); Young's modulus 18% low and 21% (29 cases); index 1% high and 3% (34 cases); dielectric constant κ 3% low and 37% (76 cases); Tauc gap 13% low and 23% (31 cases, and 1 with no value). Over amorphous materials of all sorts, they were 1% high and 2% for 50 bond lengths, and 1% high and 13% for 53 coordination numbers. No formation energy or thermal conductivity was compared.", "properties": {"density": {"bar": "met", "least_change_taken_as_resolved": "12%"}, "Young's modulus": {"bar": "missed, with an error in a change of 21% (23% among films), against a bar of 11% and 64% for predicting no change", "least_change_taken_as_resolved": "26%"}, "refractive index": {"bar": "missed, with an error in a change of 4.1% among films, against a bar of 3.5% and 19% for predicting no change", "least_change_taken_as_resolved": "7%"}, "dielectric constant κ": {"bar": "missed, with an error in a change of 37% (45% among films), against a bar of 15% and 90% for predicting no change", "least_change_taken_as_resolved": "57%"}, "Tauc gap": {"bar": "missed, with an error in a change of 23%, against a bar of 9% and 39% for predicting no change", "least_change_taken_as_resolved": "26%"}, "mean bond length": {"bar": "missed, with an error in a change of 2.7% among films, against a bar of 2% and 22% for predicting no change", "least_change_taken_as_resolved": "4%"}, "mean coordination number": {"bar": "missed, with an error in a change of 13% (15% among films), against a bar of 10% and 69% for predicting no change", "least_change_taken_as_resolved": "17%"}}}, "atoms_in_the_cell": {"Ge": 21, "O": 68, "Si": 13}, "density_g_per_cm3": 3.149, "youngs_modulus_gpa": 44.831, "mean_coordination": 4.0, "mean_bond_length_angstrom": 1.704, "formation_energy_ev_per_atom": -2.175, "static_dielectric_constant": 4.734, "refractive_index": 1.562, "tauc_gap_ev": 5.303, "bulk_modulus_gpa": 27.662, "shear_modulus_gpa": 18.226, "electronic_dielectric_constant": 2.401, "hse06_gap_between_levels_at_gamma_ev": 5.442, "failures": [], "structure_from_the_learned_potential": {"cubic_cell_side_angstrom": 11.719, "positions_angstrom": {"Ge": [[2.198, 7.822, 0.455], [0.49, 0.984, 8.171], [8.831, 4.884, 5.221], [4.09, 8.885, 7.651], [6.013, 0.386, 0.519], [8.81, 10.344, 4.574], [8.254, 0.97, 2.485], [6.664, 5.732, 2.777], [9.149, 2.612, 10.689], [11.266, 9.199, 1.377], [11.307, 0.764, 1.818], [11.451, 6.426, 9.421], [3.604, 2.63, 4.693], [1.359, 7.425, 3.28], [7.952, 2.548, 7.49], [1.103, 2.445, 10.93], [8.699, 6.53, 7.866], [4.755, 4.882, 4.777], [3.406, 10.519, 0.867], [5.061, 1.472, 7.084], [5.509, 6.182, 7.755]], "O": [[0.485, 6.063, 3.907], [6.975, 11.053, 8.356], [5.92, 11.352, 10.699], [0.29, 11.44, 10.73], [2.728, 7.998, 8.266], [7.502, 4.958, 4.103], [2.484, 8.122, 4.417], [9.855, 1.581, 2.295], [7.92, 10.161, 6.06], [1.928, 6.708, 1.774], [8.842, 8.212, 8.344], [5.92, 0.255, 6.145], [10.595, 0.61, 8.727], [2.573, 10.83, 4.173], [7.126, 5.926, 8.422], [3.601, 9.733, 6.23], [2.813, 7.037, 10.772], [4.701, 0.743, 8.628], [8.892, 6.406, 6.12], [10.497, 3.669, 10.999], [9.572, 0.931, 11.041], [10.239, 4.404, 4.286], [2.163, 11.438, 1.672], [5.255, 3.197, 4.391], [0.71, 2.467, 9.148], [4.693, 9.854, 8.942], [7.318, 2.432, 2.558], [0.28, 8.784, 2.922], [0.273, 0.485, 6.501], [2.992, 1.612, 3.445], [11.347, 6.134, 11.155], [4.126, 5.831, 8.815], [1.332, 5.895, 8.898], [8.72, 3.707, 6.477], [3.426, 8.826, 1.22], [5.653, 2.104, 0.545], [0.728, 8.766, 0.152], [2.431, 1.309, 10.875], [6.283, 4.603, 1.498], [5.411, 7.835, 7.212], [7.457, 7.121, 2.081], [3.043, 4.328, 4.808], [9.715, 8.384, 1.216], [1.793, 11.607, 8.678], [8.544, 2.841, 9.093], [8.027, 0.024, 3.908], [10.623, 9.982, 7.416], [10.77, 10.868, 1.364], [8.611, 8.944, 3.591], [10.477, 10.705, 4.891], [9.775, 6.614, 3.121], [11.372, 8.14, 9.132], [0.253, 1.876, 0.665], [8.374, 0.969, 6.86], [7.6, 0.042, 1.143], [0.961, 9.694, 5.901], [2.887, 10.501, 10.902], [3.563, 1.875, 6.292], [4.86, 11.222, 1.477], [5.417, 5.199, 6.34], [0.532, 0.706, 3.295], [11.141, 4.802, 1.727], [7.978, 3.199, 0.085], [10.06, 5.687, 8.632], [5.129, 6.091, 3.565], [1.239, 4.094, 11.478], [9.826, 10.139, 9.929], [6.206, 2.75, 7.473]], "Si": [[2.75, 6.661, 9.192], [11.458, 4.673, 0.141], [2.09, 0.289, 3.198], [10.148, 9.112, 8.693], [2.389, 9.578, 5.17], [11.431, 10.669, 6.198], [10.878, 5.436, 3.209], [5.566, 11.187, 9.154], [10.467, 11.607, 10.164], [1.876, 11.596, 10.303], [6.793, 3.105, 1.175], [8.888, 7.799, 2.49], [7.316, 11.449, 6.819]]}}, "structure_relaxed_by_dft": {"cubic_cell_side_angstrom": 11.624, "positions_angstrom": {"Ge": [[2.198, 7.752, 0.436], [0.509, 1.021, 8.081], [8.692, 4.847, 5.157], [4.086, 8.745, 7.564], [5.983, 0.374, 0.52], [8.739, 10.268, 4.521], [8.177, 1.015, 2.487], [6.544, 5.728, 2.695], [9.102, 2.646, 10.622], [11.18, 9.161, 1.34], [11.203, 0.815, 1.795], [11.37, 6.37, 9.334], [3.545, 2.598, 4.683], [1.341, 7.365, 3.261], [7.835, 2.513, 7.456], [1.163, 2.469, 10.825], [8.628, 6.47, 7.813], [4.739, 4.829, 4.744], [3.377, 10.44, 0.877], [4.96, 1.377, 7.081], [5.497, 6.063, 7.705]], "O": [[0.453, 6.02, 3.912], [6.92, 10.892, 8.316], [5.875, 11.111, 10.678], [0.308, 11.377, 10.663], [2.704, 7.845, 8.116], [7.378, 4.927, 4.016], [2.484, 8.052, 4.389], [9.758, 1.668, 2.25], [7.858, 10.035, 6.006], [1.895, 6.634, 1.75], [8.766, 8.152, 8.297], [5.842, 0.195, 6.116], [10.52, 0.695, 8.686], [2.554, 10.762, 4.151], [7.092, 5.834, 8.42], [3.625, 9.664, 6.181], [2.815, 6.971, 10.658], [4.615, 0.61, 8.616], [8.766, 6.37, 6.056], [10.508, 3.653, 10.851], [9.487, 0.958, 10.994], [10.11, 4.349, 4.248], [2.078, 11.308, 1.662], [5.201, 3.135, 4.346], [0.805, 2.504, 9.031], [4.683, 9.617, 8.924], [7.172, 2.434, 2.521], [0.274, 8.731, 2.894], [0.265, 0.523, 6.414], [2.944, 1.625, 3.393], [11.276, 6.134, 11.081], [4.108, 5.702, 8.745], [1.32, 5.773, 8.817], [8.568, 3.675, 6.42], [3.437, 8.742, 1.22], [5.694, 2.102, 0.367], [0.756, 8.741, 0.126], [2.474, 1.307, 10.779], [6.132, 4.596, 1.426], [5.401, 7.698, 7.095], [7.354, 7.1, 1.988], [3.012, 4.307, 4.846], [9.645, 8.317, 1.138], [1.773, 11.495, 8.583], [8.401, 2.852, 9.062], [7.991, 0.103, 3.94], [10.522, 9.955, 7.37], [10.642, 10.821, 1.36], [8.514, 8.913, 3.486], [10.415, 10.583, 4.82], [9.655, 6.561, 3.068], [11.309, 8.086, 9.036], [0.306, 1.908, 0.665], [8.295, 0.936, 6.843], [7.549, 0.01, 1.183], [0.975, 9.614, 5.892], [2.897, 10.406, 10.805], [3.474, 1.803, 6.268], [4.768, 11.246, 1.521], [5.487, 5.087, 6.281], [0.491, 0.734, 3.295], [11.063, 4.756, 1.717], [8.022, 3.317, 0.163], [9.995, 5.611, 8.542], [5.024, 6.069, 3.528], [1.315, 4.116, 11.398], [9.754, 10.081, 9.875], [6.081, 2.672, 7.491]], "Si": [[2.735, 6.543, 9.091], [11.423, 4.664, 0.142], [2.041, 0.297, 3.174], [10.07, 9.06, 8.634], [2.394, 9.506, 5.144], [11.348, 10.6, 6.141], [10.765, 5.388, 3.188], [5.518, 10.976, 9.131], [10.39, 11.552, 10.104], [1.89, 11.505, 10.207], [6.731, 3.128, 1.116], [8.795, 7.753, 2.405], [7.249, 11.309, 6.783]]}}, "run_times": ["melt and quench on the learned potential PET-MAD-S 1.6 (with VASP's single points, to correct its pressure), 6 runs (99 to 102 atoms): 4,999 to 11,145 s each on 4 vCPUs (AMD EPYC, Intel Xeon).", "r²SCAN+rVV10 relaxation in VASP, 6 runs (99 to 102 atoms): 774 to 1,447 s each on 16 vCPUs (AMD EPYC, Intel Xeon).", "r²SCAN response to a field in VASP, 4 runs (99 to 102 atoms): 2,429 to 3,544 s each on 16 vCPUs (AMD EPYC).", "r²SCAN+rVV10 force constants in VASP, 4 runs (99 to 102 atoms): 1,358 to 2,864 s each on 16 vCPUs (AMD EPYC).", "r²SCAN+rVV10 elastic constants in VASP, 6 runs (99 to 102 atoms): 1,777 to 3,150 s each on 16 vCPUs (AMD EPYC).", "HSE06 levels in VASP, 4 runs (99 to 102 atoms): 210 to 480 s each on 16 vCPUs (AMD EPYC).", "r²SCAN optical spectrum in VASP, 4 runs (99 to 102 atoms): 868 to 1,106 s each on 16 vCPUs (AMD EPYC)."]}